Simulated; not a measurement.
{"formula": "GaAl3O6", "space_group": "P-1", "property": "point defect", "of": {"defect": "Cl on O's site", "site": ["O", "2i", 0.1165, 0.8329, 0.6678]}, "method": {"name": "r²SCAN supercell at one k-point, searched from several starting structures in PBEsol, corrected for its size, and set against HSE06's band edges, with the energies of the states that are stable or nearly so from a larger supercell of 240 atoms", "program": "VASP 6.6.1, with our DFT code for the band edges and the permittivity, and pydefect 0.10.1 for the correction", "known_error": "Twenty donors' levels were 0.15 eV from measured ones on average, but the seven deeper than 0.1 eV were 0.4 off and the worst 1.4; formation energies were 0.5 eV off for Schottky and Frenkel pairs, nearly all in halides, and a like calculation of neutral oxygen vacancies was 0.8 eV off; those tests had no larger supercell."}, "notes": ["Only the nearest neighbours are listed, so longer bonds may be left out. An element's sites are numbered in the order in which the structure lists them. HSE06 often makes so wide a gap too narrow, by a few tenths of an eV or, in the widest, by over 2 eV, so levels may lie further from one edge or both than is given, and one just inside the true gap may be missed. The edges' error also passes into the formation energies of charged states, and of those with a shallow or localised carrier.", "The remaining notes are on the crystal's structure and ground state.", "The gap in r²SCAN is typically 20 to 30% too narrow, by our tests."], "caution": "Some of these results are doubtful; see the notes after them.", "structure": {"cell": {"a": 5.67, "b": 5.864, "c": 6.13, "alpha": 76.17, "beta": 76.28, "gamma": 89.99}, "sites": [["Ga", "2i", 0.2041, 0.2051, 0.181], ["Al", "2i", 0.2035, 0.7043, 0.1822], ["Al", "2i", 0.3173, 0.0799, 0.6822], ["Al", "2i", 0.3179, 0.579, 0.6813], ["O", "2i", 0.1093, 0.3299, 0.6803], ["O", "2i", 0.1165, 0.8329, 0.6678], ["O", "2i", 0.2577, 0.5078, 0.003], ["O", "2i", 0.2586, 0.9907, 0.0034], ["O", "2i", 0.433, 0.6613, 0.3453], ["O", "2i", 0.4389, 0.1643, 0.3518]], "relaxed_in": "r²SCAN", "starting_structure": "an ordered model of a disordered alloy, made by putting other elements into a structure from the Materials Project or the Crystallography Open Database and relaxing it with the learned potential PET-OMat"}, "values": {"host_band_gap_eV": 5.76, "stable_charges": [1, 0], "further_charges_may_be_stable": true, "transition_levels": [{"charges": "+1/0", "above_valence_band_eV": null, "below_conduction_band_eV": null}], "formation_energy_with_fermi_level_at_valence_band_top_eV": {"+1": -1.16, "0": null, "-1": 10.36}, "formation_energy_with_fermi_level_in_mid_gap_eV": 1.72, "growth_for_these_energies": {"favours_the_defect": "most", "chemical_potentials_from_elements_at_0_K_eV": {"Cl": -1.74, "O": -3.36}, "in_equilibrium_with": ["the phases into which the crystal would decompose, in its place", "solid Al₂O₃ from the Materials Project", "solid GaO from our own calculations", "solid GaOCl from the Materials Project"]}, "unpaired_electrons": {"+1": 0, "0": 1}}, "ground_state": {"method": "r²SCAN", "program": "our DFT code", "energy_above_hull_meV_per_atom": 12, "magnetic_order": "none"}, "notes_on_the_results": {"notes": ["Charges from +1 to −1 were calculated, in a supercell of 120 atoms whose images lie 10.2 Å apart. There, at one mean-value k-point, away from Γ, VASP relaxed 33 defect structures with PBEsol, and then, with r²SCAN, the best at each charge that the defect held. A relaxation stops, often at its first step in the second functional, once it is predicted to gain under 4 meV more in the first or 8 meV in the second, and that gain is counted. One that runs out of steps may have up to 50 meV left. The size correction (after Kumagai and Oba) uses a static permittivity of 8.2 to 9.6 by axis. Each of three sites of O had its own search through the charges. The numbers here are for the site O2, on which the defect costs least in r²SCAN, to within 0.05 eV, at a charge of 0. Of the six sites that O has, only three were calculated.", "Aligned by the mean electrostatic potential, HSE06's valence-band top lies 0.90 eV below r²SCAN's, and its conduction-band bottom 0.22 eV above r²SCAN's, whose gap is 4.64 eV with the supercell's settings. Unless it is said below, a deep level stays put while those edges move, so its depth changes by that edge's shift.", "With r²SCAN, VASP also relaxed the states that are stable or nearly so in a larger supercell, of 240 atoms whose images lie 14.1 Å apart, and corrected them likewise. That changed their energies by −0.02 eV at +1 and −0.03 eV at 0 with the electron trapped. The results include those changes, while the structures, the relaxation that follows a capture and any other state's energy are the first cell's. Counting from the valence-band top, the first cell alone gave (+1/0) at 5.00 eV. Not all of that is settled.", "It isn't known whether the defect can turn negative.", "At a charge of +1, it has 2 Al at 2.31 Å, 1 Ga at 2.35 Å and 3 O at 2.76 to 2.81 Å, where O had 1 Ga at 1.82 Å, 2 Al at 1.87 Å and 2 O at 2.50 to 2.72 Å, and lies 0.4 Å off the site, and one Ga atom has moved 0.7 Å away from the defect's site. At a charge of 0 the defect has the localised electron. 46% of its orbital is on one Ga, with 39% in all on five O nearby. The Ga's 3 bonds to O, of 1.80 Å, lengthen by 0.09 Å, and its bond to Cl, of 2.35 Å, lengthens by 0.11 Å. The Ga moves 0.18 Å relative to those neighbours.", "These energies put the crystal 12 meV per atom above its competing phases of other formulas, which is within the functional's error, so it is taken as level with them, which narrows the chemical potentials' range or fixes them.", "The following capture's numbers are only for information, and aren't settled, since the energy of one of its two charges isn't. At a charge of 0 the defect can capture a hole from the valence-band top, which frees 4.98 eV. The atoms then move, by 2.1 amu^½ Å in mass-weighted distance, and give 1.64 eV to phonons, so the emission peaks at 3.34 eV. Of that relaxation, 0.35 eV is the correction for the cell's size, mostly for the ions' polarisation beyond it. The motion and its forces are only those within the cell. By the forces that set off that motion, the phonons' mean energy is 77 meV, and so the Huang–Rhys factor is 21. That makes the band 0.84 eV wide at half its height in the cold, and 0.88 eV at 300 K. The two states' parabolas cross 1.7 eV up, which is the classical barrier to capture without light. Any error in HSE06's gap passes into these energies.", "At a charge of −1 the extra electrons spread widely from each of the search's usual starting structures that settled in PBEsol, whose conduction band lies too low. So four distorted starting structures were relaxed again at a k-point where that band lies 0.88 eV higher. The lowest structure that kept those electrons localised was relaxed in r²SCAN at the usual k-point, and kept them there too.", "The levels on the other sites are only for information, and are from r²SCAN's energies in the first supercell, counted from HSE06's valence-band top. On O6 it costs 0.78 eV more in mid-gap, and has (+1/0) at 5.28 eV. On O3 it costs 1.09 eV more in mid-gap, and has (+1/0) at 4.72 eV.", "At a charge of 0 the electron is loosely trapped. In our tests such ones came out up to 1.1 eV deeper than in HSE06, so that charge's energy and levels aren't settled.", "These numbers aren't settled, and are only for information. With the Fermi level at the valence-band top, the formation energy came out at 3.82 eV at a charge of 0. A localised carrier's energy is from an orbital of the distorted cell without it, and moves with its band edge from r²SCAN to HSE06. Counted from the valence-band top, the runs put the level (+1/0) at 4.98 eV.", "Cl₂ and O₂ are taken as no richer than at 1000 K and 1 bar, and all else is at 0 K. With the Fermi level less than 1.16 eV above the valence-band top its energy is below zero, so it would form until it had pushed the Fermi level back."]}, "run_times": {"this_property": ["Our DFT code, r²SCAN single point (20 atoms, 48 k-points): 9 s on 4 vCPUs (Intel Xeon 6975P-C).", "Our DFT code, HSE06 single point with band energies (20 atoms, 36 k-points, bands at 6 k-points): 82 s on 16 vCPUs (AMD EPYC).", "Our DFT code, r²SCAN single point with band energies (20 atoms, 100 k-points, bands at 4 k-points): 10 s on 4 vCPUs (AMD EPYC 9R45).", "Our DFT code, r²SCAN DFPT Γ-point phonons, permittivity and Born charges with their ground state (20 atoms, 48 k-points, further k-points of its own for the field's response): 4 s on one H100 GPU.", "pydefect, finite-size charge corrections, 44 runs: 2 to 5 s each on 4 vCPUs, summing to 2.1 min.", "Its runs, timed or not, include those on the perfect crystal, and any on an element, but not those behind its hull of competing phases."]}}